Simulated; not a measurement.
{"formula": "Al2SiO5", "space_group": "P-1", "property": "point defect", "of": {"defect": "Al on Si's site", "site": ["Si", "2i", 0.3106, 0.2912, 0.6684]}, "method": {"name": "HSE06 supercell at one k-point, with the atoms relaxed from where r²SCAN left them after a search in PBEsol, and corrected for its size, with r²SCAN's changes of energy in a larger supercell of 224 atoms", "program": "VASP 6.6.1, with our DFT code for the band gap and the permittivities, and pydefect 0.10.1 for the correction", "known_error": "This sort of defect wasn't checked systematically, but donors' levels deeper than 0.1 eV were 0.3 eV from measured ones on average, and anion vacancies' 0.5 eV; it binds localised holes less deeply than our study in r²SCAN, by up to 2 eV in the widest gaps; those tests had no larger supercell and no relaxation in the hybrid."}, "notes": ["Only the nearest neighbours are listed, so longer bonds may be left out. An element's sites are numbered in the order in which the structure lists them.", "The remaining notes are on the crystal's structure and ground state.", "The gap in r²SCAN is typically 20 to 30% too narrow, by our tests."], "caution": "Some of these results are doubtful; see the notes after them.", "structure": {"cell": {"a": 5.572, "b": 7.126, "c": 7.851, "alpha": 74, "beta": 89.98, "gamma": 78.88}, "sites": [["Al", "2i", 0.042, 0.3246, 0.296], ["Al", "2i", 0.1405, 0.9004, 0.3864], ["Al", "2i", 0.3357, 0.1115, 0.083], ["Al", "2i", 0.4504, 0.7028, 0.6988], ["Si", "2i", 0.2065, 0.7037, 0.065], ["Si", "2i", 0.3106, 0.2912, 0.6684], ["O", "2i", 0.0344, 0.2911, 0.0533], ["O", "2i", 0.0711, 0.2823, 0.5547], ["O", "2i", 0.1392, 0.8785, 0.6307], ["O", "2i", 0.1669, 0.8914, 0.1524], ["O", "2i", 0.2558, 0.4983, 0.2309], ["O", "2i", 0.2555, 0.501, 0.7249], ["O", "2i", 0.3192, 0.1223, 0.3151], ["O", "2i", 0.3711, 0.1094, 0.8532], ["O", "2i", 0.4352, 0.7167, 0.9354], ["O", "2i", 0.4549, 0.7249, 0.4546]], "relaxed_in": "r²SCAN", "starting_structure": "a measured one from the Crystallography Open Database"}, "values": {"host_band_gap_eV": 7.72, "stable_charges": [0, -1], "further_charges_may_be_stable": true, "transition_levels": [{"charges": "0/-1", "above_valence_band_eV": 1.03, "below_conduction_band_eV": 6.69}], "capture_of_a_carrier": {"charge_before": 0, "captures": "electron", "zero_phonon_line_eV": 6.69, "relaxation_energy_eV": 1.53, "mean_phonon_energy_meV": 76, "huang_rhys_factor": 20.0, "classical_barrier_to_nonradiative_capture_eV": 4.35, "emission_peak_if_radiative_eV": 5.16, "emission_width_at_300_K_eV": 0.85}}, "ground_state": {"method": "r²SCAN", "program": "our DFT code", "energy_above_hull_meV_per_atom": 0, "magnetic_order": "none"}, "notes_on_the_results": {"notes": ["Charges from +1 to −1 were calculated, in a supercell of 96 atoms whose images lie 9.6 Å apart. There, at one mean-value k-point, away from Γ, VASP relaxed 36 defect structures with PBEsol, and then, with r²SCAN, the best at each charge that the defect held. A relaxation stops, often at its first step in the second functional, once it is predicted to gain under 4 meV more in the first or 8 meV in the second, and that gain is counted. One that runs out of steps may have up to 50 meV left. The size correction (after Kumagai and Oba) uses a static permittivity of 7.7 to 8.3 by axis. Each of two sites of Si had its own search through the charges. The numbers here are for the site Si2, on which the defect costs least in r²SCAN, to within 0.05 eV, at a charge of 0.", "VASP then relaxed the perfect cell and four of the defect's structures in HSE06, on the same lattice. The perfect cell's atoms moved by up to 0.01 Å, which gained 0.01 eV, and the defect's structures were given the same moves beforehand. The valence-band top is the perfect cell's highest level, moved by r²SCAN's step from its k-point to the true top. The gap of 7.72 eV is HSE06's by our DFT code on r²SCAN's structure, plus the 0.02 eV by which relaxing widened it at the cell's k-point.", "With r²SCAN, VASP also relaxed the states that are stable or nearly so in a larger supercell, of 224 atoms whose images lie 13.2 Å apart, and corrected them likewise. That changed their energies by 0.00 eV at 0 and +0.01 eV at −1. HSE06 wasn't run in that cell, and its energies at those charges are given the same changes.", "As the Fermi level rises through the gap, the defect's charge goes from 0 to −1. (0/−1) lies 1.03 eV above the valence-band top and 6.69 eV below the conduction-band bottom. No positive state was found to be stable in the gap (but no starting structure put a second hole into the first one's distortion).", "Counting from the valence-band top, the study from r²SCAN's energies, in HSE06's gap of 7.70 eV on r²SCAN's structure, has (0/−1) at 1.98 eV. That study's energy at a charge of 0 isn't plain r²SCAN's, whose self-interaction tends to spread a carrier. The trapped hole's energy is taken from its orbital, as calculated in the same structure without that carrier.", "At a charge of −1, it has 4 O at 1.75 Å, where Si had 4 O at 1.63 Å. At a charge of 0, with one unpaired electron and 78% of the atoms' spin on one O, it has 4 O at 1.71 to 1.84 Å, where Si had 4 O at 1.63 Å.", "At a charge of +1 it can rearrange, but the best such structure that was found misses being stable by 0.10 eV where it comes nearest: it has 4 O at 1.67 to 1.77 Å, where Si had 4 O at 1.63 Å, and lies 0.4 Å off the site, and two O have formed a bond of 1.52 Å.", "The defect's own relaxation in HSE06 gained 0.02 eV at +1, 0.01 eV at 0 and 0.01 eV at −1. With self-interaction taken out, the study in r²SCAN traps a hole 1.98 eV from the valence-band top, at a charge of 0. Methods can differ by half an eV or more on such a carrier, even on one structure.", "At a charge of 0 the defect can capture an electron from the conduction-band bottom, which frees 6.69 eV. The atoms then move, by 1.5 amu^½ Å in mass-weighted distance, and give 1.53 eV to phonons, so the emission peaks at 5.16 eV. Of that relaxation, 0.45 eV is the correction for the cell's size, mostly for the ions' polarisation beyond it. The motion and its forces are only those within the cell. By the forces that set off that motion, the phonons' mean energy is 76 meV, and so the Huang–Rhys factor is 20. That makes the band 0.81 eV wide at half its height in the cold, and 0.85 eV at 300 K. The two states' parabolas cross 4.4 eV up, which is the classical barrier to capture without light. Any error in HSE06's gap passes into these energies. Stiff modes rule the phonons' mean energy, so the Huang–Rhys factor is a lower bound. In our one test, HSE06 put the emission of C in GaN 0.6 eV too low.", "The levels on the other site are only for information, and are from r²SCAN's energies in the first supercell, counted from HSE06's valence-band top. On Si1 it costs 0.01 eV more in mid-gap, and has (0/−1) at 1.98 eV.", "HSE06 often makes so wide a gap too narrow, by a few tenths of an eV or, in the widest, by over 2 eV, so levels may lie further from one edge or both than is given, and one just inside the true gap may be missed."]}, "run_times": {"this_property": ["Our DFT code, r²SCAN single point (32 atoms, 36 k-points): 6 s on 16 vCPUs (AMD EPYC).", "Our DFT code, HSE06 single point with band energies (32 atoms, 24 k-points, bands at 5 k-points): 2.2 min on 16 vCPUs (AMD EPYC).", "Our DFT code, r²SCAN single point with band energies (32 atoms, 72 k-points, bands at 4 k-points): 13 s on 16 vCPUs (AMD EPYC).", "Our DFT code, r²SCAN DFPT Γ-point phonons, permittivity and Born charges with their ground state (32 atoms, 36 k-points, further k-points of its own for the field's response): 88 s on 16 vCPUs (AMD EPYC).", "pydefect, finite-size charge corrections, 53 runs: 2 to 4 s each on 4 vCPUs, summing to 2.4 min.", "Its runs, timed or not, include those on the perfect crystal, and the semilocal search for the defect's structures."]}}